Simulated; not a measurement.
{"material": "amorphous Dy₂Hf₂O₇ on GaN", "family": "amorphous insulators on GaN and silicon carbide", "design": {"channel": "GaN", "host": "Hf", "guest": "Dy", "share": 0.5, "nitrogen": 0}, "what": "one periodic stack of amorphous Dy₂Hf₂O₇ and GaN(0001), with two interfaces", "formula": "Dy18Ga120Hf18H18N120O72", "method": "Quenched from the melt with the learned potential PET-MAD, and partly relaxed in r²SCAN (our DFT code) with the channel's inner planes held. The barriers use this stack's line-up, HSE06 edges for the channel, and dielectric-dependent PBE0 edges for the vibrating glass. The channel is two mirrored halves, whose backs are capped with hydrogen and face each other across a gap.", "check_against_measurements": {"summary": "Barriers for holes were compared with 18 photoemission values from three groups, mostly of simple oxides on GaN. A change of insulator within one group's values was 0.63 eV off, against 1.03 eV for predicting no change, but among the metal oxides alone it was hardly better than predicting no change. Barriers for electrons failed the same check (1.6 eV off, no better than no change), and oxynitrides, the interface's own dipole and the other properties are unchecked.", "properties": {"barrier for holes": {"bar": "missed, with an error in a change of 0.63 eV, where 0.5 was allowed and predicting no change gives 1.03", "least_change_taken_as_resolved": "0.65 eV"}}, "failed": {"barrier for electrons": "an error in a change of 1.63 eV, against a bar of 0.50 and 1.60 for predicting no change"}}, "known_limit": "Against 12 measured cases on GaN and SiC, ten of this method's conduction edges were within about 0.8 eV, as often high as low. MgO's was about 3 eV too low, and that of an oxide of Al and Ti 1.5 eV too high. So a change in the barrier for electrons between insulators was no better than predicting none. Where our DFT code holds a lanthanide's 4f shell in the core, it uses pslibrary's PAW files with an added f projector. That projector was set by agreement with VASP, so a repeat in VASP isn't wholly independent.", "caveats": ["The learned potential treated Dy as Y. DFT has Dy with its 4f shell in the core, so the edges leave out any 4f levels.", "By our own rule, a cell is partly crystallised if its cations' strongest Bragg peak is over half a perfect crystal's. Glassy ones have 0.15 to 0.4 of it, and some lie between.", "The hybrid's gaps of these glasses can miss those of real films by about 2 eV either way. Silica's is 9.9 eV against a measured 8.9 (Afanas'ev and Stesmans, 2000), and MgO's barriers on GaN are 2.3 eV for holes and 0.1 for electrons, against a measured 1.2 and 2.8 (Supardan and colleagues, 2019)."], "against_photoemission": "This very pair wasn't compared. In the check's HfO₂ on GaN, the barrier for holes is 0.31 eV above the median of 2 series of measurements (whose values span 1.3 eV). This design may miss by another amount.", "quench_ps": 13.8, "partly_crystallised": false, "strongest_bragg_peak_of_the_cations": 0.257, "barriers_ev": {"electrons": 2.191, "holes": 0.723}, "r2scan_gap_at_one_k_point_ev": 2.303, "largest_force_left_ev_angstrom": 0.091, "structure_from_learned_potential": {"lattice_angstrom": [[9.567, 5.524, 0.0], [-9.567, 5.524, 0.0], [0.0, 0.0, 44.882]], "sites_fractional": [["Ga", 0.9979, 0.5001, 0.6211], ["Ga", 0.1729, 0.835, 0.63], ["Ga", 0.0076, 0.0034, 0.6262], ["Ga", 0.1645, 0.3341, 0.6213], ["Ga", 0.3344, 0.6665, 0.6231], ["Ga", 0.3376, 0.1687, 0.6234], ["Ga", 0.4912, 0.4918, 0.6257], ["Ga", 0.6702, 0.8288, 0.6272], ["Ga", 0.5057, 0.0025, 0.6242], ["Ga", 0.671, 0.3348, 0.6254], ["Ga", 0.8281, 0.6627, 0.6261], ["Ga", 0.837, 0.1628, 0.6244], ["N", 0.1692, 0.6715, 0.6108], ["N", 0.3352, 0.9983, 0.6115], ["N", 0.1709, 0.1687, 0.6099], ["N", 0.3322, 0.5006, 0.6092], ["N", 0.5051, 0.8342, 0.612], ["N", 0.5045, 0.3332, 0.6105], ["N", 0.661, 0.6616, 0.6113], ["N", 0.8355, 0.9942, 0.6113], ["N", 0.671, 0.1672, 0.6106], ["N", 0.8317, 0.501, 0.6096], ["N", 0.0033, 0.8313, 0.6139], ["N", 0.996, 0.3308, 0.6089], ["Ga", 0.1675, 0.6688, 0.5673], ["Ga", 0.3328, 0.9987, 0.5677], ["Ga", 0.1669, 0.1662, 0.5667], ["Ga", 0.334, 0.5004, 0.5664], ["Ga", 0.5017, 0.8338, 0.5676], ["Ga", 0.5011, 0.3338, 0.5672], ["Ga", 0.6658, 0.6661, 0.5679], ["Ga", 0.8334, 0.9986, 0.5677], ["Ga", 0.6675, 0.1673, 0.5673], ["Ga", 0.8321, 0.5002, 0.5668], ["Ga", 0.001, 0.8327, 0.5689], ["Ga", 0.9988, 0.3325, 0.5661], ["N", 0.0, 0.5, 0.553], ["N", 0.1667, 0.8333, 0.553], ["N", 0.0, 0.0, 0.553], ["N", 0.1667, 0.3333, 0.553], ["N", 0.3333, 0.6667, 0.553], ["N", 0.3333, 0.1667, 0.553], ["N", 0.5, 0.5, 0.553], ["N", 0.6667, 0.8333, 0.553], ["N", 0.5, 0.0, 0.553], ["N", 0.6667, 0.3333, 0.553], ["N", 0.8333, 0.6667, 0.553], ["N", 0.8333, 0.1667, 0.553], ["Ga", 0.0, 0.5, 0.5094], ["Ga", 0.1667, 0.8333, 0.5094], ["Ga", 0.0, 0.0, 0.5094], ["Ga", 0.1667, 0.3333, 0.5094], ["Ga", 0.3333, 0.6667, 0.5094], ["Ga", 0.3333, 0.1667, 0.5094], ["Ga", 0.5, 0.5, 0.5094], ["Ga", 0.6667, 0.8333, 0.5094], ["Ga", 0.5, 0.0, 0.5094], ["Ga", 0.6667, 0.3333, 0.5094], ["Ga", 0.8333, 0.6667, 0.5094], ["Ga", 0.8333, 0.1667, 0.5094], ["N", 0.1667, 0.6667, 0.4951], ["N", 0.3333, 1.0, 0.4951], ["N", 0.1667, 0.1667, 0.4951], ["N", 0.3333, 0.5, 0.4951], ["N", 0.5, 0.8333, 0.4951], ["N", 0.5, 0.3333, 0.4951], ["N", 0.6667, 0.6667, 0.4951], ["N", 0.8333, 1.0, 0.4951], ["N", 0.6667, 0.1667, 0.4951], ["N", 0.8333, 0.5, 0.4951], ["N", 0.0, 0.8333, 0.4951], ["N", 1.0, 0.3333, 0.4951], ["Ga", 0.1667, 0.6667, 0.4515], ["Ga", 0.3333, 1.0, 0.4515], ["Ga", 0.1667, 0.1667, 0.4515], ["Ga", 0.3333, 0.5, 0.4515], ["Ga", 0.5, 0.8333, 0.4515], ["Ga", 0.5, 0.3333, 0.4515], ["Ga", 0.6667, 0.6667, 0.4515], ["Ga", 0.8333, 1.0, 0.4515], ["Ga", 0.6667, 0.1667, 0.4515], ["Ga", 0.8333, 0.5, 0.4515], ["Ga", 0.0, 0.8333, 0.4515], ["Ga", 1.0, 0.3333, 0.4515], ["N", 0.0, 0.5, 0.4373], ["N", 0.1667, 0.8333, 0.4373], ["N", 0.0, 0.0, 0.4373], ["N", 0.1667, 0.3333, 0.4373], ["N", 0.3333, 0.6667, 0.4373], ["N", 0.3333, 0.1667, 0.4373], ["N", 0.5, 0.5, 0.4373], ["N", 0.6667, 0.8333, 0.4373], ["N", 0.5, 0.0, 0.4373], ["N", 0.6667, 0.3333, 0.4373], ["N", 0.8333, 0.6667, 0.4373], ["N", 0.8333, 0.1667, 0.4373], ["Ga", 0.0, 0.5, 0.3937], ["Ga", 0.1667, 0.8333, 0.3937], ["Ga", 0.0, 0.0, 0.3937], ["Ga", 0.1667, 0.3333, 0.3937], ["Ga", 0.3333, 0.6667, 0.3937], ["Ga", 0.3333, 0.1667, 0.3937], ["Ga", 0.5, 0.5, 0.3937], ["Ga", 0.6667, 0.8333, 0.3937], ["Ga", 0.5, 0.0, 0.3937], ["Ga", 0.6667, 0.3333, 0.3937], ["Ga", 0.8333, 0.6667, 0.3937], ["Ga", 0.8333, 0.1667, 0.3937], ["N", 0.1667, 0.6667, 0.3794], ["N", 0.3333, 1.0, 0.3794], ["N", 0.1667, 0.1667, 0.3794], ["N", 0.3333, 0.5, 0.3794], ["N", 0.5, 0.8333, 0.3794], ["N", 0.5, 0.3333, 0.3794], ["N", 0.6667, 0.6667, 0.3794], ["N", 0.8333, 1.0, 0.3794], ["N", 0.6667, 0.1667, 0.3794], ["N", 0.8333, 0.5, 0.3794], ["N", 0.0, 0.8333, 0.3794], ["N", 1.0, 0.3333, 0.3794], ["H", 0.3333, 1.0, 0.3567], ["H", 0.1667, 0.1667, 0.3567], ["H", 0.3333, 0.5, 0.3567], ["H", 0.5, 0.8333, 0.3567], ["H", 0.6667, 0.6667, 0.3567], ["H", 0.6667, 0.1667, 0.3567], ["H", 0.8333, 0.5, 0.3567], ["H", 0.0, 0.8333, 0.3567], ["H", 1.0, 0.3333, 0.3567], ["Ga", 0.9997, 0.5014, 0.9984], ["Ga", 0.1609, 0.8352, 0.9981], ["Ga", 0.9984, 0.0016, 0.9984], ["Ga", 0.1686, 0.3358, 0.0018], ["Ga", 0.3331, 0.6718, 0.9979], ["Ga", 0.3282, 0.1648, 0.0005], ["Ga", 0.5007, 0.5019, 0.0076], ["Ga", 0.663, 0.8306, 0.9989], ["Ga", 0.4957, 0.004, 0.9996], ["Ga", 0.6687, 0.3374, 0.0007], ["Ga", 0.834, 0.664, 0.9953], ["Ga", 0.8334, 0.168, 0.0078], ["N", 0.1649, 0.6683, 0.0133], ["N", 0.3282, 0.0002, 0.0148], ["N", 0.1635, 0.1663, 0.0148], ["N", 0.3348, 0.5059, 0.0147], ["N", 0.499, 0.8376, 0.0135], ["N", 0.498, 0.3319, 0.0147], ["N", 0.6707, 0.6655, 0.0144], ["N", 0.8315, 0.9992, 0.0138], ["N", 0.6657, 0.1685, 0.0145], ["N", 0.8344, 0.5018, 0.0139], ["N", 0.9931, 0.8332, 0.0129], ["N", 0.0008, 0.3353, 0.0151], ["Ga", 0.1666, 0.6675, 0.0568], ["Ga", 0.3318, 0.999, 0.0578], ["Ga", 0.1659, 0.1656, 0.0579], ["Ga", 0.3326, 0.5017, 0.0587], ["Ga", 0.4996, 0.8337, 0.0571], ["Ga", 0.4995, 0.3316, 0.0588], ["Ga", 0.6701, 0.6682, 0.0581], ["Ga", 0.8336, 0.998, 0.0583], ["Ga", 0.6646, 0.1664, 0.0587], ["Ga", 0.8344, 0.5017, 0.0572], ["Ga", 0.9991, 0.8327, 0.0566], ["Ga", 0.0014, 0.3357, 0.0588], ["N", 0.0, 0.5, 0.0721], ["N", 0.1667, 0.8333, 0.0721], ["N", 0.0, 0.0, 0.0721], ["N", 0.1667, 0.3333, 0.0721], ["N", 0.3333, 0.6667, 0.0721], ["N", 0.3333, 0.1667, 0.0721], ["N", 0.5, 0.5, 0.0721], ["N", 0.6667, 0.8333, 0.0721], ["N", 0.5, 0.0, 0.0721], ["N", 0.6667, 0.3333, 0.0721], ["N", 0.8333, 0.6667, 0.0721], ["N", 0.8333, 0.1667, 0.0721], ["Ga", 0.0, 0.5, 0.1157], ["Ga", 0.1667, 0.8333, 0.1157], ["Ga", 0.0, 0.0, 0.1157], ["Ga", 0.1667, 0.3333, 0.1157], ["Ga", 0.3333, 0.6667, 0.1157], ["Ga", 0.3333, 0.1667, 0.1157], ["Ga", 0.5, 0.5, 0.1157], ["Ga", 0.6667, 0.8333, 0.1157], ["Ga", 0.5, 0.0, 0.1157], ["Ga", 0.6667, 0.3333, 0.1157], ["Ga", 0.8333, 0.6667, 0.1157], ["Ga", 0.8333, 0.1667, 0.1157], ["N", 0.1667, 0.6667, 0.13], ["N", 0.3333, 1.0, 0.13], ["N", 0.1667, 0.1667, 0.13], ["N", 0.3333, 0.5, 0.13], ["N", 0.5, 0.8333, 0.13], ["N", 0.5, 0.3333, 0.13], ["N", 0.6667, 0.6667, 0.13], ["N", 0.8333, 1.0, 0.13], ["N", 0.6667, 0.1667, 0.13], ["N", 0.8333, 0.5, 0.13], ["N", 0.0, 0.8333, 0.13], ["N", 1.0, 0.3333, 0.13], ["Ga", 0.1667, 0.6667, 0.1736], ["Ga", 0.3333, 1.0, 0.1736], ["Ga", 0.1667, 0.1667, 0.1736], ["Ga", 0.3333, 0.5, 0.1736], ["Ga", 0.5, 0.8333, 0.1736], ["Ga", 0.5, 0.3333, 0.1736], ["Ga", 0.6667, 0.6667, 0.1736], ["Ga", 0.8333, 1.0, 0.1736], ["Ga", 0.6667, 0.1667, 0.1736], ["Ga", 0.8333, 0.5, 0.1736], ["Ga", 0.0, 0.8333, 0.1736], ["Ga", 1.0, 0.3333, 0.1736], ["N", 0.0, 0.5, 0.1879], ["N", 0.1667, 0.8333, 0.1879], ["N", 0.0, 0.0, 0.1879], ["N", 0.1667, 0.3333, 0.1879], ["N", 0.3333, 0.6667, 0.1879], ["N", 0.3333, 0.1667, 0.1879], ["N", 0.5, 0.5, 0.1879], ["N", 0.6667, 0.8333, 0.1879], ["N", 0.5, 0.0, 0.1879], ["N", 0.6667, 0.3333, 0.1879], ["N", 0.8333, 0.6667, 0.1879], ["N", 0.8333, 0.1667, 0.1879], ["Ga", 0.0, 0.5, 0.2315], ["Ga", 0.1667, 0.8333, 0.2315], ["Ga", 0.0, 0.0, 0.2315], ["Ga", 0.1667, 0.3333, 0.2315], ["Ga", 0.3333, 0.6667, 0.2315], ["Ga", 0.3333, 0.1667, 0.2315], ["Ga", 0.5, 0.5, 0.2315], ["Ga", 0.6667, 0.8333, 0.2315], ["Ga", 0.5, 0.0, 0.2315], ["Ga", 0.6667, 0.3333, 0.2315], ["Ga", 0.8333, 0.6667, 0.2315], ["Ga", 0.8333, 0.1667, 0.2315], ["N", 0.1667, 0.6667, 0.2457], ["N", 0.3333, 1.0, 0.2457], ["N", 0.1667, 0.1667, 0.2457], ["N", 0.3333, 0.5, 0.2457], ["N", 0.5, 0.8333, 0.2457], ["N", 0.5, 0.3333, 0.2457], ["N", 0.6667, 0.6667, 0.2457], ["N", 0.8333, 1.0, 0.2457], ["N", 0.6667, 0.1667, 0.2457], ["N", 0.8333, 0.5, 0.2457], ["N", 0.0, 0.8333, 0.2457], ["N", 1.0, 0.3333, 0.2457], ["H", 0.3333, 1.0, 0.2685], ["H", 0.1667, 0.1667, 0.2685], ["H", 0.3333, 0.5, 0.2685], ["H", 0.5, 0.8333, 0.2685], ["H", 0.6667, 0.6667, 0.2685], ["H", 0.6667, 0.1667, 0.2685], ["H", 0.8333, 0.5, 0.2685], ["H", 0.0, 0.8333, 0.2685], ["H", 1.0, 0.3333, 0.2685], ["Dy", 0.6128, 0.8845, 0.8203], ["O", 0.7872, 0.6292, 0.6658], ["O", 0.9063, 0.2612, 0.7718], ["O", 0.0385, 0.108, 0.7263], ["O", 0.9443, 0.7381, 0.721], ["Dy", 0.8651, 0.9899, 0.6954], ["O", 0.9762, 0.8239, 0.8671], ["O", 0.7783, 0.5388, 0.8782], ["O", 0.3478, 0.6036, 0.8992], ["Hf", 0.1786, 0.1039, 0.7564], ["O", 0.6608, 0.262, 0.9019], ["O", 0.232, 0.9435, 0.8312], ["O", 0.3265, 0.6595, 0.6651], ["O", 0.2293, 0.4077, 0.845], ["Hf", 0.7151, 0.1895, 0.6911], ["O", 0.811, 0.1118, 0.8838], ["O", 0.3564, 0.2919, 0.7313], ["O", 0.4681, 0.337, 0.9078], ["O", 0.3883, 0.1913, 0.8508], ["O", 0.6096, 0.2022, 0.7778], ["O", 0.3492, 0.1494, 0.7842], ["O", 0.6769, 0.0104, 0.7158], ["O", 0.5213, 0.0153, 0.6665], ["Dy", 0.493, 0.8136, 0.6948], ["O", 0.9844, 0.7039, 0.8154], ["O", 0.6638, 0.7974, 0.9608], ["O", 0.6391, 0.2862, 0.8323], ["O", 0.1825, 0.3443, 0.9617], ["Hf", 0.3652, 0.6055, 0.8543], ["Dy", 0.211, 0.2337, 0.6911], ["Hf", 0.565, 0.0214, 0.7542], ["Hf", 0.2408, 0.9841, 0.8768], ["O", 0.407, 0.0475, 0.9026], ["Dy", 0.0154, 0.6205, 0.8618], ["O", 0.216, 0.8592, 0.672], ["Hf", 0.6233, 0.0689, 0.8864], ["O", 0.4763, 0.0373, 0.9604], ["O", 0.135, 0.783, 0.764], ["Dy", 0.3272, 0.8501, 0.9329], ["O", 0.1733, 0.4117, 0.7208], ["Dy", 0.9077, 0.6882, 0.7706], ["O", 0.1419, 0.3428, 0.6617], ["Dy", 0.3471, 0.4969, 0.7579], ["O", 0.5405, 0.9111, 0.9134], ["O", 0.1723, 0.2602, 0.7782], ["Dy", 0.975, 0.8383, 0.9265], ["O", 0.8704, 0.3382, 0.7136], ["Dy", 0.9236, 0.094, 0.7901], ["O", 0.6933, 0.3285, 0.6663], ["Dy", 0.2435, 0.7341, 0.8013], ["Hf", 0.5787, 0.3663, 0.8702], ["O", 0.9974, 0.4664, 0.8965], ["O", 0.4883, 0.436, 0.7819], ["O", 0.5821, 0.7614, 0.8632], ["O", 0.5461, 0.1647, 0.7201], ["Dy", 0.9963, 0.2792, 0.8643], ["Hf", 0.7368, 0.7049, 0.8625], ["Hf", 0.4951, 0.207, 0.9348], ["Hf", 0.8096, 0.3139, 0.8064], ["O", 0.3315, 0.1939, 0.9593], ["O", 0.19, 0.5503, 0.7728], ["Dy", 0.8345, 0.4627, 0.9276], ["Hf", 0.1563, 0.5057, 0.6836], ["O", 0.9906, 0.4711, 0.9584], ["O", 0.6928, 0.9688, 0.7744], ["O", 0.013, 0.9444, 0.7788], ["O", 0.2297, 0.6731, 0.8479], ["O", 0.6605, 0.3374, 0.9599], ["O", 0.1606, 0.7984, 0.8976], ["Hf", 0.1483, 0.8019, 0.7214], ["O", 0.2269, 0.0177, 0.72], ["O", 0.5235, 0.0018, 0.8466], ["O", 0.0008, 0.5088, 0.6617], ["O", 0.033, 0.038, 0.6662], ["O", 0.0727, 0.1089, 0.8308], ["O", 0.117, 0.287, 0.9052], ["O", 0.9525, 0.4268, 0.835], ["Hf", 0.5272, 0.323, 0.7541], ["O", 0.4419, 0.4542, 0.6651], ["Hf", 0.019, 0.4317, 0.7492], ["O", 0.4371, 0.9363, 0.7899], ["Dy", 0.6009, 0.5837, 0.6937], ["O", 0.8847, 0.4812, 0.7714], ["O", 0.3834, 0.8889, 0.7241], ["Hf", 0.3797, 0.0465, 0.6906], ["O", 0.8035, 0.8351, 0.824], ["O", 0.83, 0.1362, 0.6655], ["O", 0.6676, 0.4769, 0.7273], ["O", 0.6701, 0.8116, 0.6699], ["Dy", 0.2932, 0.287, 0.8204], ["Dy", 0.8604, 0.5269, 0.696], ["O", 0.5478, 0.5137, 0.8526], ["Hf", 0.4577, 0.1027, 0.8171], ["O", 0.8535, 0.6478, 0.9546], ["Dy", 0.1614, 0.4831, 0.9282], ["O", 0.4842, 0.6496, 0.7233], ["O", 0.0106, 0.024, 0.9568], ["O", 0.4264, 0.6869, 0.8103], ["O", 0.3288, 0.6742, 0.957], ["O", 0.8163, 0.1476, 0.8234], ["O", 0.087, 0.597, 0.7151], ["Dy", 0.562, 0.7341, 0.9198], ["O", 0.1433, 0.0455, 0.9037], ["Hf", 0.166, 0.1879, 0.9348], ["Hf", 0.0197, 0.9032, 0.8258], ["O", 0.764, 0.7642, 0.904], ["O", 0.1546, 0.8488, 0.9578], ["O", 0.3434, 0.1675, 0.6649]]}, "structure_after_r2scan": {"lattice_angstrom": [[9.567, 5.524, 0.0], [-9.567, 5.524, 0.0], [0.0, 0.0, 44.882]], "sites_fractional": [["Ga", 0.9974, 0.499, 0.6216], ["Ga", 0.1726, 0.8339, 0.63], ["Ga", 0.0071, 0.0027, 0.6263], ["Ga", 0.1647, 0.3335, 0.6214], ["Ga", 0.3337, 0.6652, 0.6233], ["Ga", 0.3373, 0.1683, 0.6238], ["Ga", 0.4919, 0.4916, 0.6256], ["Ga", 0.6696, 0.8278, 0.6273], ["Ga", 0.5051, 0.002, 0.6245], ["Ga", 0.6708, 0.3342, 0.6258], ["Ga", 0.8286, 0.6622, 0.6263], ["Ga", 0.8365, 0.1623, 0.6248], ["N", 0.1687, 0.6702, 0.611], ["N", 0.3349, 0.9979, 0.6117], ["N", 0.1708, 0.1681, 0.61], ["N", 0.3323, 0.5001, 0.6092], ["N", 0.5044, 0.8334, 0.6122], ["N", 0.5043, 0.3323, 0.6107], ["N", 0.6616, 0.6614, 0.6113], ["N", 0.835, 0.994, 0.6115], ["N", 0.6708, 0.1667, 0.6109], ["N", 0.8317, 0.5001, 0.6098], ["N", 0.0033, 0.8311, 0.6138], ["N", 0.9959, 0.33, 0.6091], ["Ga", 0.1673, 0.6686, 0.5675], ["Ga", 0.3328, 0.9988, 0.5679], ["Ga", 0.167, 0.1663, 0.5669], ["Ga", 0.334, 0.5004, 0.5665], ["Ga", 0.5016, 0.8337, 0.5678], ["Ga", 0.5011, 0.3337, 0.5674], ["Ga", 0.6659, 0.6661, 0.568], ["Ga", 0.8334, 0.9986, 0.5679], ["Ga", 0.6675, 0.1673, 0.5675], ["Ga", 0.8321, 0.5001, 0.567], ["Ga", 0.0009, 0.8326, 0.569], ["Ga", 0.9987, 0.3325, 0.5663], ["N", 0.0, 0.5, 0.553], ["N", 0.1667, 0.8333, 0.553], ["N", 0.0, 0.0, 0.553], ["N", 0.1667, 0.3333, 0.553], ["N", 0.3333, 0.6667, 0.553], ["N", 0.3333, 0.1667, 0.553], ["N", 0.5, 0.5, 0.553], ["N", 0.6667, 0.8333, 0.553], ["N", 0.5, 0.0, 0.553], ["N", 0.6667, 0.3333, 0.553], ["N", 0.8333, 0.6667, 0.553], ["N", 0.8333, 0.1667, 0.553], ["Ga", 0.0, 0.5, 0.5094], ["Ga", 0.1667, 0.8333, 0.5094], ["Ga", 0.0, 0.0, 0.5094], ["Ga", 0.1667, 0.3333, 0.5094], ["Ga", 0.3333, 0.6667, 0.5094], ["Ga", 0.3333, 0.1667, 0.5094], ["Ga", 0.5, 0.5, 0.5094], ["Ga", 0.6667, 0.8333, 0.5094], ["Ga", 0.5, 0.0, 0.5094], ["Ga", 0.6667, 0.3333, 0.5094], ["Ga", 0.8333, 0.6667, 0.5094], ["Ga", 0.8333, 0.1667, 0.5094], ["N", 0.1667, 0.6667, 0.4951], ["N", 0.3333, 1.0, 0.4951], ["N", 0.1667, 0.1667, 0.4951], ["N", 0.3333, 0.5, 0.4951], ["N", 0.5, 0.8333, 0.4951], ["N", 0.5, 0.3333, 0.4951], ["N", 0.6667, 0.6667, 0.4951], ["N", 0.8333, 1.0, 0.4951], ["N", 0.6667, 0.1667, 0.4951], ["N", 0.8333, 0.5, 0.4951], ["N", 0.0, 0.8333, 0.4951], ["N", 1.0, 0.3333, 0.4951], ["Ga", 0.1667, 0.6667, 0.4515], ["Ga", 0.3333, 1.0, 0.4515], ["Ga", 0.1667, 0.1667, 0.4515], ["Ga", 0.3333, 0.5, 0.4515], ["Ga", 0.5, 0.8333, 0.4515], ["Ga", 0.5, 0.3333, 0.4515], ["Ga", 0.6667, 0.6667, 0.4515], ["Ga", 0.8333, 1.0, 0.4515], ["Ga", 0.6667, 0.1667, 0.4515], ["Ga", 0.8333, 0.5, 0.4515], ["Ga", 0.0, 0.8333, 0.4515], ["Ga", 1.0, 0.3333, 0.4515], ["N", 0.0, 0.5, 0.4373], ["N", 0.1667, 0.8333, 0.4373], ["N", 0.0, 0.0, 0.4373], ["N", 0.1667, 0.3333, 0.4373], ["N", 0.3333, 0.6667, 0.4373], ["N", 0.3333, 0.1667, 0.4373], ["N", 0.5, 0.5, 0.4373], ["N", 0.6667, 0.8333, 0.4373], ["N", 0.5, 0.0, 0.4373], ["N", 0.6667, 0.3333, 0.4373], ["N", 0.8333, 0.6667, 0.4373], ["N", 0.8333, 0.1667, 0.4373], ["Ga", 0.0, 0.5, 0.3937], ["Ga", 0.1667, 0.8333, 0.3937], ["Ga", 0.0, 0.0, 0.3937], ["Ga", 0.1667, 0.3333, 0.3937], ["Ga", 0.3333, 0.6667, 0.3937], ["Ga", 0.3333, 0.1667, 0.3937], ["Ga", 0.5, 0.5, 0.3937], ["Ga", 0.6667, 0.8333, 0.3937], ["Ga", 0.5, 0.0, 0.3937], ["Ga", 0.6667, 0.3333, 0.3937], ["Ga", 0.8333, 0.6667, 0.3937], ["Ga", 0.8333, 0.1667, 0.3937], ["N", 0.1667, 0.6667, 0.3794], ["N", 0.3333, 1.0, 0.3794], ["N", 0.1667, 0.1667, 0.3794], ["N", 0.3333, 0.5, 0.3794], ["N", 0.5, 0.8333, 0.3794], ["N", 0.5, 0.3333, 0.3794], ["N", 0.6667, 0.6667, 0.3794], ["N", 0.8333, 1.0, 0.3794], ["N", 0.6667, 0.1667, 0.3794], ["N", 0.8333, 0.5, 0.3794], ["N", 0.0, 0.8333, 0.3794], ["N", 1.0, 0.3333, 0.3794], ["H", 0.3333, 1.0, 0.3567], ["H", 0.1667, 0.1667, 0.3567], ["H", 0.3333, 0.5, 0.3567], ["H", 0.5, 0.8333, 0.3567], ["H", 0.6667, 0.6667, 0.3567], ["H", 0.6667, 0.1667, 0.3567], ["H", 0.8333, 0.5, 0.3567], ["H", 0.0, 0.8333, 0.3567], ["H", 1.0, 0.3333, 0.3567], ["Ga", 0.9995, 0.5013, 0.9983], ["Ga", 0.1622, 0.8356, 0.9978], ["Ga", 0.9996, 0.0022, 0.9979], ["Ga", 0.1689, 0.336, 0.0017], ["Ga", 0.3327, 0.6718, 0.9983], ["Ga", 0.3289, 0.1657, 0.0005], ["Ga", 0.5019, 0.5037, 0.007], ["Ga", 0.6623, 0.8296, 0.9992], ["Ga", 0.4952, 0.004, 0.9994], ["Ga", 0.6688, 0.3381, 0.0004], ["Ga", 0.8352, 0.6654, 0.9953], ["Ga", 0.8338, 0.1687, 0.0071], ["N", 0.1643, 0.6684, 0.0135], ["N", 0.3287, 0.0011, 0.0149], ["N", 0.1639, 0.1666, 0.0148], ["N", 0.3353, 0.5059, 0.0148], ["N", 0.499, 0.8383, 0.0137], ["N", 0.4985, 0.3332, 0.0146], ["N", 0.6721, 0.666, 0.0148], ["N", 0.832, 0.9997, 0.0135], ["N", 0.666, 0.1689, 0.0143], ["N", 0.8345, 0.5021, 0.0139], ["N", 0.9946, 0.8345, 0.0129], ["N", 0.0013, 0.3355, 0.0151], ["Ga", 0.1663, 0.6676, 0.0568], ["Ga", 0.3317, 0.9991, 0.0576], ["Ga", 0.1659, 0.1656, 0.0578], ["Ga", 0.3328, 0.5017, 0.0585], ["Ga", 0.4994, 0.8339, 0.057], ["Ga", 0.4995, 0.3319, 0.0585], ["Ga", 0.6702, 0.6679, 0.0581], ["Ga", 0.8338, 0.9982, 0.0579], ["Ga", 0.6646, 0.1664, 0.0584], ["Ga", 0.8344, 0.5018, 0.057], ["Ga", 0.9992, 0.8329, 0.0564], ["Ga", 0.0014, 0.3357, 0.0586], ["N", 0.0, 0.5, 0.0721], ["N", 0.1667, 0.8333, 0.0721], ["N", 0.0, 0.0, 0.0721], ["N", 0.1667, 0.3333, 0.0721], ["N", 0.3333, 0.6667, 0.0721], ["N", 0.3333, 0.1667, 0.0721], ["N", 0.5, 0.5, 0.0721], ["N", 0.6667, 0.8333, 0.0721], ["N", 0.5, 0.0, 0.0721], ["N", 0.6667, 0.3333, 0.0721], ["N", 0.8333, 0.6667, 0.0721], ["N", 0.8333, 0.1667, 0.0721], ["Ga", 0.0, 0.5, 0.1157], ["Ga", 0.1667, 0.8333, 0.1157], ["Ga", 0.0, 0.0, 0.1157], ["Ga", 0.1667, 0.3333, 0.1157], ["Ga", 0.3333, 0.6667, 0.1157], ["Ga", 0.3333, 0.1667, 0.1157], ["Ga", 0.5, 0.5, 0.1157], ["Ga", 0.6667, 0.8333, 0.1157], ["Ga", 0.5, 0.0, 0.1157], ["Ga", 0.6667, 0.3333, 0.1157], ["Ga", 0.8333, 0.6667, 0.1157], ["Ga", 0.8333, 0.1667, 0.1157], ["N", 0.1667, 0.6667, 0.13], ["N", 0.3333, 1.0, 0.13], ["N", 0.1667, 0.1667, 0.13], ["N", 0.3333, 0.5, 0.13], ["N", 0.5, 0.8333, 0.13], ["N", 0.5, 0.3333, 0.13], ["N", 0.6667, 0.6667, 0.13], ["N", 0.8333, 1.0, 0.13], ["N", 0.6667, 0.1667, 0.13], ["N", 0.8333, 0.5, 0.13], ["N", 0.0, 0.8333, 0.13], ["N", 1.0, 0.3333, 0.13], ["Ga", 0.1667, 0.6667, 0.1736], ["Ga", 0.3333, 1.0, 0.1736], ["Ga", 0.1667, 0.1667, 0.1736], ["Ga", 0.3333, 0.5, 0.1736], ["Ga", 0.5, 0.8333, 0.1736], ["Ga", 0.5, 0.3333, 0.1736], ["Ga", 0.6667, 0.6667, 0.1736], ["Ga", 0.8333, 1.0, 0.1736], ["Ga", 0.6667, 0.1667, 0.1736], ["Ga", 0.8333, 0.5, 0.1736], ["Ga", 0.0, 0.8333, 0.1736], ["Ga", 1.0, 0.3333, 0.1736], ["N", 0.0, 0.5, 0.1879], ["N", 0.1667, 0.8333, 0.1879], ["N", 0.0, 0.0, 0.1879], ["N", 0.1667, 0.3333, 0.1879], ["N", 0.3333, 0.6667, 0.1879], ["N", 0.3333, 0.1667, 0.1879], ["N", 0.5, 0.5, 0.1879], ["N", 0.6667, 0.8333, 0.1879], ["N", 0.5, 0.0, 0.1879], ["N", 0.6667, 0.3333, 0.1879], ["N", 0.8333, 0.6667, 0.1879], ["N", 0.8333, 0.1667, 0.1879], ["Ga", 0.0, 0.5, 0.2315], ["Ga", 0.1667, 0.8333, 0.2315], ["Ga", 0.0, 0.0, 0.2315], ["Ga", 0.1667, 0.3333, 0.2315], ["Ga", 0.3333, 0.6667, 0.2315], ["Ga", 0.3333, 0.1667, 0.2315], ["Ga", 0.5, 0.5, 0.2315], ["Ga", 0.6667, 0.8333, 0.2315], ["Ga", 0.5, 0.0, 0.2315], ["Ga", 0.6667, 0.3333, 0.2315], ["Ga", 0.8333, 0.6667, 0.2315], ["Ga", 0.8333, 0.1667, 0.2315], ["N", 0.1667, 0.6667, 0.2457], ["N", 0.3333, 1.0, 0.2457], ["N", 0.1667, 0.1667, 0.2457], ["N", 0.3333, 0.5, 0.2457], ["N", 0.5, 0.8333, 0.2457], ["N", 0.5, 0.3333, 0.2457], ["N", 0.6667, 0.6667, 0.2457], ["N", 0.8333, 1.0, 0.2457], ["N", 0.6667, 0.1667, 0.2457], ["N", 0.8333, 0.5, 0.2457], ["N", 0.0, 0.8333, 0.2457], ["N", 1.0, 0.3333, 0.2457], ["H", 0.3333, 1.0, 0.2685], ["H", 0.1667, 0.1667, 0.2685], ["H", 0.3333, 0.5, 0.2685], ["H", 0.5, 0.8333, 0.2685], ["H", 0.6667, 0.6667, 0.2685], ["H", 0.6667, 0.1667, 0.2685], ["H", 0.8333, 0.5, 0.2685], ["H", 0.0, 0.8333, 0.2685], ["H", 1.0, 0.3333, 0.2685], ["Dy", 0.6145, 0.8863, 0.8211], ["O", 0.7895, 0.6296, 0.6659], ["O", 0.909, 0.2617, 0.7726], ["O", 0.0354, 0.1028, 0.7265], ["O", 0.9435, 0.7355, 0.7216], ["Dy", 0.8613, 0.9879, 0.6954], ["O", 0.9759, 0.8244, 0.8677], ["O", 0.7791, 0.5395, 0.8795], ["O", 0.3446, 0.6171, 0.9001], ["Hf", 0.1772, 0.101, 0.7567], ["O", 0.661, 0.2637, 0.9023], ["O", 0.232, 0.9429, 0.8315], ["O", 0.3246, 0.6578, 0.6652], ["O", 0.2326, 0.4111, 0.8459], ["Hf", 0.7129, 0.1882, 0.6916], ["O", 0.8146, 0.1168, 0.8852], ["O", 0.3533, 0.2904, 0.7316], ["O", 0.4615, 0.3306, 0.9075], ["O", 0.389, 0.1914, 0.8508], ["O", 0.6103, 0.2012, 0.778], ["O", 0.3488, 0.1467, 0.784], ["O", 0.6748, 0.0082, 0.716], ["O", 0.5197, 0.014, 0.6667], ["Dy", 0.491, 0.8114, 0.6949], ["O", 0.9821, 0.7044, 0.8162], ["O", 0.6533, 0.7841, 0.9616], ["O", 0.639, 0.2865, 0.8326], ["O", 0.1816, 0.3433, 0.9617], ["Hf", 0.3633, 0.6097, 0.855], ["Dy", 0.2054, 0.2282, 0.6916], ["Hf", 0.5636, 0.0194, 0.7546], ["Hf", 0.2434, 0.985, 0.8767], ["O", 0.4088, 0.0457, 0.9026], ["Dy", 0.0137, 0.6214, 0.8621], ["O", 0.2153, 0.8571, 0.672], ["Hf", 0.6268, 0.0721, 0.8867], ["O", 0.4742, 0.0357, 0.9604], ["O", 0.1335, 0.7794, 0.7644], ["Dy", 0.3282, 0.8461, 0.932], ["O", 0.1691, 0.4059, 0.7207], ["Dy", 0.9074, 0.6882, 0.7712], ["O", 0.1434, 0.3424, 0.6617], ["Dy", 0.3431, 0.4876, 0.7565], ["O", 0.5493, 0.9185, 0.9148], ["O", 0.1704, 0.2563, 0.7785], ["Dy", 0.9794, 0.8388, 0.9256], ["O", 0.8666, 0.3357, 0.7145], ["Dy", 0.9226, 0.0924, 0.7905], ["O", 0.6925, 0.3273, 0.6666], ["Dy", 0.244, 0.7312, 0.8014], ["Hf", 0.5792, 0.3664, 0.8702], ["O", 0.9962, 0.4656, 0.8968], ["O", 0.4844, 0.4312, 0.7821], ["O", 0.5829, 0.7622, 0.8644], ["O", 0.5426, 0.1624, 0.7205], ["Dy", 0.9979, 0.2822, 0.8642], ["Hf", 0.7377, 0.7061, 0.8633], ["Hf", 0.494, 0.2049, 0.9347], ["Hf", 0.8105, 0.314, 0.8067], ["O", 0.3329, 0.1957, 0.9596], ["O", 0.1924, 0.5479, 0.7727], ["Dy", 0.8334, 0.464, 0.9273], ["Hf", 0.1552, 0.5034, 0.6838], ["O", 0.987, 0.4672, 0.9587], ["O", 0.6924, 0.9676, 0.7749], ["O", 0.0137, 0.9427, 0.7796], ["O", 0.2265, 0.6735, 0.8482], ["O", 0.6593, 0.3374, 0.9598], ["O", 0.1594, 0.7997, 0.8979], ["Hf", 0.1472, 0.7995, 0.7218], ["O", 0.2251, 0.0153, 0.7202], ["O", 0.5263, 0.0033, 0.8469], ["O", 0.9991, 0.5051, 0.6622], ["O", 0.0299, 0.0365, 0.6663], ["O", 0.0748, 0.1104, 0.8314], ["O", 0.121, 0.2909, 0.9051], ["O", 0.9523, 0.428, 0.8354], ["Hf", 0.5253, 0.3198, 0.7541], ["O", 0.4454, 0.456, 0.6651], ["Hf", 0.0183, 0.4309, 0.7496], ["O", 0.437, 0.9347, 0.7903], ["Dy", 0.6027, 0.5842, 0.6938], ["O", 0.8866, 0.4819, 0.7721], ["O", 0.3817, 0.8862, 0.7244], ["Hf", 0.3773, 0.0443, 0.6906], ["O", 0.8041, 0.8386, 0.8249], ["O", 0.828, 0.1353, 0.6659], ["O", 0.6657, 0.4751, 0.7276], ["O", 0.6683, 0.8097, 0.6699], ["Dy", 0.2927, 0.288, 0.8205], ["Dy", 0.8593, 0.5252, 0.6966], ["O", 0.552, 0.5157, 0.8532], ["Hf", 0.4573, 0.1019, 0.8173], ["O", 0.8567, 0.6503, 0.9549], ["Dy", 0.1593, 0.4829, 0.9283], ["O", 0.4824, 0.6467, 0.7229], ["O", 0.0134, 0.0241, 0.9564], ["O", 0.4257, 0.6902, 0.812], ["O", 0.3242, 0.6722, 0.9579], ["O", 0.8179, 0.1488, 0.8242], ["O", 0.0859, 0.5948, 0.7153], ["Dy", 0.5636, 0.7371, 0.9194], ["O", 0.1469, 0.047, 0.9037], ["Hf", 0.1688, 0.1899, 0.9343], ["Hf", 0.0194, 0.9043, 0.8264], ["O", 0.7654, 0.7641, 0.9049], ["O", 0.1585, 0.8492, 0.9578], ["O", 0.3407, 0.1657, 0.6652]]}, "definitions": "The barrier for holes is the channel's valence edge less the insulator's, and that for electrons is the insulator's conduction edge less the channel's. By our own rule, the glass's valence edge passes over one filled level for every 20 anions, which in oxides usually puts it 0.2 to 0.7 eV under the highest, and with nitrogen can put it further. Its conduction edge passes over up to as many empty levels that are spread over fewer than ten atoms.", "run_times": ["r²SCAN and HSE06 on the channel's crystal in our DFT code (4 atoms): 11 s on 16 vCPUs (Intel Xeon).", "melt, quench and vibrations of the glass with PET-MAD, 6 runs (99 atoms): 1,688 to 2,262 s each on 4 vCPUs (AMD EPYC).", "r²SCAN relaxation of the glass in our DFT code, 6 runs (99 atoms): 169 to 679 s each on 16 vCPUs (Intel Xeon).", "levels of the glass in our DFT code, once with HSE06 and twice with dielectric-dependent PBE0, 6 runs (99 atoms): 521 to 1,152 s each on 16 vCPUs (Intel Xeon).", "melt and quench of the insulator on the channel with PET-MAD, 10 runs (276 atoms): 483 to 1,301 s each on 16 vCPUs (AMD EPYC, Intel Xeon).", "r²SCAN relaxation of the stack in our DFT code, 10 runs (366 atoms): 375 to 997 s each on 16 vCPUs (Intel Xeon)."]}